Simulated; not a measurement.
{"formula": "Li3Zr4F19", "space_group": "P-1", "property": "effective masses", "method": {"name": "r²SCAN without spin–orbit coupling or phonons, as the bare bands' conductivity masses, averaged over each edge's carriers at 300 K", "program": "The DFT code and BoltzTraP2 26.3.1"}, "notes": ["A carrier's mass is the harmonic mean over directions.", "The distance to the next band is the least at one k-point, among the states within 0.1 eV of the edge.", "A density-of-states mass gives the effective density of states at 300 K, and can lie under the conductivity mass where a band isn't parabolic.", "Values are capped at 50 mₑ. A heavier mass is only rough, and the interpolation's noise can make it far too light.", "Coordinates of k are in the reciprocal axes of the conventional cell.", "The remaining notes are on the crystal's structure and ground state.", "The gap of a halide in r²SCAN is typically 25 to 35% too narrow, by our tests."], "caution": "Some of these results are doubtful; see the notes after them.", "structure": {"cell": {"a": 5.415, "b": 10.793, "c": 12.726, "alpha": 107.3, "beta": 92.37, "gamma": 103.09}, "sites": [["Li", "2i", 0.0235, 0.3408, 0.4422], ["Li", "2i", 0.0983, 1.0018, 0.2997], ["Li", "2i", 0.2156, 0.2406, 0.9881], ["Zr", "2i", 0.1668, 0.6246, 0.1294], ["Zr", "2i", 0.3617, 0.8834, 0.8665], ["Zr", "2i", 0.3987, 0.5522, 0.7091], ["Zr", "2i", 0.4365, 0.1622, 0.5539], ["F", "2i", 0.0016, 0.7753, 0.1524], ["F", "2i", 0.0867, 0.796, 0.9399], ["F", "2i", 0.1005, 0.4852, 0.7956], ["F", "2i", 0.1354, 0.4322, 0.0037], ["F", "2i", 0.1305, 0.95, 0.7882], ["F", "2i", 0.1748, 0.5069, 0.5692], ["F", "2i", 0.1577, 0.0837, 0.6274], ["F", "2i", 0.2063, 0.1816, 0.4353], ["F", "2i", 0.2333, 0.7173, 0.718], ["F", "2i", 0.2523, 0.7498, 0.4986], ["F", "2i", 0.2892, 0.3952, 0.3531], ["F", "2i", 0.3335, 0.7484, 0.2858], ["F", "2i", 0.3557, 0.0401, 0.2059], ["F", "2i", 0.3645, 0.0693, 0.9878], ["F", "2i", 0.374, 0.9818, 0.4168], ["F", "2i", 0.3572, 0.3479, 0.6285], ["F", "2i", 0.3964, 0.5174, 0.1868], ["F", "2i", 0.4548, 0.6949, 0.0599], ["F", "2i", 0.4599, 0.2817, 0.145]], "relaxed_in": "r²SCAN", "starting_structure": "a measured one from the Crystallography Open Database"}, "values": {"electron_mass_mₑ": 46, "electron_masses_by_direction_mₑ": {"along a": 18, "at 19° from the normal to the ab plane": "over 50", "at 21° from [01−1]": "over 50"}, "electron_density_of_states_mass_mₑ": 13, "effective_density_of_conduction_states_at_300_K_per_cm3": 1.2e+21, "conduction_bottom_at": "zone-boundary point k = (0, 0.5, 0)", "distance_to_the_next_conduction_band_eV": 0.04, "hole_mass_mₑ": 5.8, "hole_masses_by_direction_mₑ": {"along a": 1.9, "at 4° from c": "over 50", "at 3° from the normal to the ac plane": "over 50"}, "hole_density_of_states_mass_mₑ": 11, "effective_density_of_valence_states_at_300_K_per_cm3": 8.7e+20, "valence_top_at": "zone-boundary point k = (0, 0, 0.5)", "distance_to_the_next_valence_band_eV": 0.0}, "ground_state": {"method": "r²SCAN", "program": "dft", "energy_above_hull_meV_per_atom": 21, "magnetic_order": "none"}, "notes_on_the_results": {"notes": ["Electrons, whose edge lies at the zone-boundary point k = (0, 0.5, 0): 18.5 mₑ along a, 100 at 19° from the normal to the ab plane and 540 at 21° from [01−1], with a harmonic mean of 45.6. Their density-of-states mass, with all bands and valleys, is 13.3 mₑ. At the edge's own wavevector, the next band lies 0.05 eV higher. Among the states within 0.1 eV of the edge, that vertical distance falls to about 0.04 eV.", "The valence band comes within 0.02 eV of its top at the zone-boundary point k = (0, 0.5, 0) too.", "Holes, whose edge lies at the zone-boundary point k = (0, 0, 0.5): 1.93 mₑ along a, 410 at 4° from c and over 3800 at 3° from the normal to the ac plane, with a harmonic mean of 5.76. Their band comes within 0.02 eV of that edge at the zone-boundary point k = (0, 0.5, 0), where the gap counts as direct. Their density-of-states mass, with all bands and valleys, is 10.6 mₑ. Two bands meet at the edge, to within 5 meV."], "on_the_method": {"known_error": "We have no test on bands as narrow as its electrons' and holes', whose masses depend strongly on the functional, and whose real carriers often hop as small polarons."}}, "run_times": {"this_property": ["r²SCAN single point with band energies, 4 runs (52 atoms, 20 k-points): from 27 s (bands at 50 k-points) to 2.6 min (bands at 320 k-points) on 16 vCPUs (AMD EPYC), summing to 6.1 min.", "BoltzTraP2, band interpolation and Boltzmann transport (52 atoms, 19 bands, 211 irreducible k-points): 8 s on 4 vCPUs (Intel Xeon).", "Together these used 98 vCPU-minutes."]}}